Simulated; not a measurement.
{"formula": "Gd3CCl3", "space_group": "I4_132", "property": "relaxed structure and formation energy", "method": {"name": "r²SCAN", "program": "dft", "known_error": "On oxides and halides in our tests, it missed measured formation enthalpies by 0.07 eV per atom and volumes by 1% on average. Its competing phases and elements may have used any of our builds. Put on one zero, their energies agreed within 0.13 meV per atom in nine of ten, but about one magnetic run in fifty ended in another state."}, "notes": ["A learned potential took the relaxation's first steps, and DFT finished it. No distortion of lower symmetry was looked for, except any that an order of spins or orbitals brings, so the crystal may be unstable against one.", "The hull is built from a list of measured and predicted phases of these elements, in the same method. Most of those were relaxed by a learned potential and then loosely by DFT, which in a few left the potential's cell as it was.", "The states at the Fermi level are averaged over about 0.1 eV.", "Without a U, r²SCAN can turn an insulating oxide or halide with moments into a metal.", "r²SCAN can choose the wrong magnetic order in a metal."], "caution": "Some of these results are doubtful; see the notes after them.", "values": {"formation_energy_eV_per_atom": -1.79, "energy_above_hull_meV_per_atom": 0, "cohesive_energy_eV_per_atom": 5.16, "band_gap_eV": 0.0, "states_at_fermi_level_per_eV_per_atom": 0.24, "unenhanced_sommerfeld_coefficient_mJ_per_K2_per_mol_of_atoms": 0.56, "density_g_per_cm3": 6.24, "volume_Å3_per_atom": 22.44, "magnetic_order": "ferrimagnetic", "kind_of_order_is_decided_in_this_method": true, "net_moment_μB_per_formula_unit": 0.09, "dimensions_of_bonding": 3, "is_polar": false, "nearest_neighbours_Å": {"Gd–C": 2.51, "Gd–Cl": 2.8}, "neighbours": {"Gd": "2 C at 2.51 Å (99° apart), 4 Cl (2 at 2.80 and 2 at 2.90 Å) and 3 Gd (1 at 3.27 and 2 at 3.56 Å) [GdC₂Cl₄ octahedron, angles 79 to 99°]", "C": "6 Gd at 2.51 Å", "Cl": "4 Gd (2 at 2.80 and 2 at 2.90 Å)"}, "lowest_mixture_of_other_formulas": [{"formula": "Gd6C2Cl7", "space_group": "C2/m", "share_of_atoms": 0.804, "formation_energy_eV_per_atom": -1.895, "structure_is_by_analogy": true}, {"formula": "Gd4C2Cl3", "space_group": "Pnma", "share_of_atoms": 0.161, "formation_energy_eV_per_atom": -1.544, "structure_is_from": "the Materials Project"}, {"formula": "Gd", "share_of_atoms": 0.036}], "energy_above_that_mixture_meV_per_atom": -19}, "measured": ["Measured at an unlisted temperature: a = 10.734 Å (Revue de Chimie Minerale 20, 488, 1983; COD 1536247). The relaxed volume is 1.6% larger. In the measured cell, the relaxed fractional coordinates put every atom within 0.03 Å of its measured place.", "Measured: volume 22.09 Å³/atom (diffraction)."], "structure": {"cell": {"a": 10.79}, "sites": [["Gd", "24g", 0.125, 0.1073, 0.3573], ["C", "8a", 0.125, 0.125, 0.125], ["Cl", "24h", 0.125, 0.3823, 0.8677]], "relaxed_in": "r²SCAN", "before_relaxation": {"source": "a measured one from the Crystallography Open Database", "space_group": "I4_132", "cell": {"a": 10.734}, "sites": [["Gd", "24g", 0.125, 0.1085, 0.3585], ["C", "8a", 0.125, 0.125, 0.125], ["Cl", "24h", 0.125, 0.3841, 0.8659]]}}, "notes_on_the_results": {"notes": ["Through its 2 C and 4 Cl, Gd shares edges with 9 Gd, and corners with 4 Gd (Gd–C/Cl–Gd 170 to 174°).", "The formation energy is relative to ferromagnetic hcp Gd, graphite and Cl₂ molecules.", "Learned potentials relaxed some other structures of this formula and put them higher, and DFT didn't calculate them, so one may still be lower. The nearest is in space group P2_1/m, and is estimated to lie about 20 meV per atom higher.", "The relaxed crystal is itself among the listed phases, and the Materials Project or the COD lists a sample in its space group.", "Its opposed Gd moments are equal, as in an antiferromagnet, and it counts as ferrimagnetic only because the cell that was calculated lacks the symmetry that relates their sites in the structure that is given.", "In its magnetic order, a distortion shifts atoms by up to 0.03 Å, which is averaged out in the structure that is given."]}, "run_times": {"relaxation_and_ground_state": ["r²SCAN single point (28 atoms, 3×3×3 k-mesh, spin-polarised): 53 s on 4 vCPUs (AMD EPYC).", "r²SCAN single point, 35 runs (spin-polarised): from 24 s to 2.6 min (both of those: 28 atoms, 5×5×5 k-mesh, light settings) on 16 vCPUs (AMD EPYC), summing to 41 min.", "r²SCAN relaxation, 3 runs (28 atoms, 4×4×4 k-mesh, spin-polarised): from 41 s to 1.9 min (both of those: 5 steps) on 16 vCPUs (AMD EPYC), summing to 3.5 min.", "r²SCAN single point with band energies (28 atoms, 175 k-points, bands at 62 k-points, spin-polarised): 2.7 min on 16 vCPUs (AMD EPYC).", "Together these used 13 vCPU-hours."]}}